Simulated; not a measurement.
{"formula": "Ba2SrMoO6", "space_group": "I4/m", "property": "Seebeck coefficient against doping and temperature", "of": {"carriers": "holes"}, "method": {"name": "Boltzmann equation at a constant relaxation time, on r²SCAN's bands with spin–orbit coupling", "program": "The DFT code and BoltzTraP2 26.3.1", "known_error": "In our only tests with gaps over 1 eV in r²SCAN, on three oxides and TiCoSb, whose gaps reach 2.2 eV, it fell short of all 14 measured coefficients, typically by a third."}, "notes": ["BoltzTraP2 interpolated the bands from 188 k-points that symmetry leaves distinct, and misses further points near the edges by about 2 meV.", "Each mass is that of one parabolic band with as many holes and the same conductivity or Seebeck coefficient.", "The values without an axis are for grains of all orientations side by side.", "While one sign of carrier conducts, the coefficient depends on how the relaxation time changes with energy, and not on its length. The second set of values has scattering in proportion to the density of states, which in doped crystals missed measurements by more, nearly always falling short, and sometimes had the wrong sign.", "Doping only moves the Fermi level in the static crystal's bands, which is crude at 10²¹ per cm³. Phonon drag and polarons are left out, and whether the crystal can be so doped or so heated isn't calculated.", "The remaining notes are on the crystal's structure and ground state.", "The gap in r²SCAN is typically 20 to 30% too narrow, by our tests."], "caution": "Some of these results are doubtful; see the notes after them.", "structure": {"cell": {"a": 6.016, "c": 8.695}, "sites": [["Ba", "4d", 0, 0.5, 0.25], ["Sr", "2a", 0, 0, 0], ["Mo", "2b", 0, 0, 0.5], ["O", "4e", 0, 0, 0.2779], ["O", "8h", 0.2266, 0.3344, 0]], "relaxed_in": "r²SCAN", "starting_structure": "a calculated one from the Open Quantum Materials Database"}, "values": {"net_doping_per_cm3": [1e+18, 1e+19, 1e+20, 1e+21], "seebeck_coefficient_microvolt_per_K": {"300 K": [795, 597, 399, 200], "600 K": [842, 644, 446, 246], "900 K": [882, 684, 486, 288]}, "seebeck_coefficient_with_scattering_by_density_of_states_microvolt_per_K": {"300 K": [770, 572, 375, 182], "600 K": [836, 638, 440, 242], "900 K": [877, 679, 481, 284]}, "seebeck_coefficient_by_axis_microvolt_per_K": {"a": {"300 K": [792, 594, 395, 196], "600 K": [835, 636, 438, 238], "900 K": [872, 673, 475, 277]}, "c": {"300 K": [812, 613, 415, 218], "600 K": [872, 674, 475, 277], "900 K": [917, 718, 520, 323]}}, "conductivity_over_relaxation_time_1e18_per_ohm_m_s": {"300 K": [0.0055, 0.055, 0.55, 5.2], "600 K": [0.004, 0.04, 0.4, 3.8], "900 K": [0.0032, 0.032, 0.32, 3.1]}, "conductivity_over_relaxation_time_by_axis_1e18_per_ohm_m_s": {"a": {"300 K": [0.0069, 0.069, 0.68, 6.5], "600 K": [0.0048, 0.048, 0.47, 4.5], "900 K": [0.0037, 0.037, 0.37, 3.6]}, "c": {"300 K": [0.0028, 0.028, 0.28, 2.7], "600 K": [0.0024, 0.024, 0.24, 2.4], "900 K": [0.0023, 0.023, 0.23, 2.3]}}, "fermi_level_below_the_valence_band_top_eV": {"300 K": [-0.19, -0.13, -0.07, 0.0], "600 K": [-0.42, -0.3, -0.18, -0.05], "900 K": [-0.66, -0.49, -0.31, -0.12]}, "conductivity_mass_in_electron_masses": {"300 K": [5.1, 5.1, 5.1, 5.4], "600 K": [7.1, 7.1, 7.1, 7.4], "900 K": [8.7, 8.7, 8.7, 9.0]}, "seebeck_mass_in_electron_masses": {"300 K": [10, 10, 10, 9.6], "600 K": [7.4, 7.5, 7.4, 7.1], "900 K": [6.8, 6.8, 6.8, 6.6]}, "highest_power_factor_over_relaxation_time_1e10_W_per_m_K2_s": {"300 K": 21, "600 K": 23, "900 K": 26}, "doping_at_that_power_factor_per_cm3": {"300 K": 1e+21, "600 K": 1e+21, "900 K": 1e+21}, "seebeck_coefficient_at_that_power_factor_microvolt_per_K": {"300 K": 200, "600 K": 246, "900 K": 288}, "gap_of_these_bands_eV": 2.64}, "ground_state": {"method": "r²SCAN", "program": "dft", "energy_above_hull_meV_per_atom": 0, "magnetic_order": "none"}, "notes_on_the_results": {"notes": ["The holes are so heavy that they may hop rather than move in bands, which the calculation assumes.", "The bands have a gap of 2.64 eV, against a gap of 2.64 eV without spin–orbit coupling.", "Within 0.3 eV of their top, the valence bands have maxima at a point near k = (0.01, 0.73, 0) (4 valleys), at the zone-boundary point k = (0.5, 0.5, 0) (2 valleys, 0.07 eV lower), at a point near k = (0.17, 0.4, 0) (4 valleys, 0.14 eV lower), at Γ (one valley, 0.15 eV lower) and further off at other points. Here k is in the reciprocal axes of the conventional cell. Valleys with a barrier of under 15 meV between them count as one.", "The highest power factor is sought among the dopings of 10¹⁷ to 10²¹ per cm³ that give the coefficient the carriers' own sign, and leave the Fermi level within 0.5 eV of the gap. At 300, 600 and 900 K it is still rising at one of those limits."]}, "run_times": {"this_property": ["r²SCAN+SOC single point with band energies, 3 runs (10 atoms, 4×4×4 k-mesh): from 11 s (bands at 25 k-points) to 38 s (bands at 167 k-points) on 16 vCPUs (Intel Xeon), summing to 64 s.", "BoltzTraP2, band interpolation and Boltzmann transport (10 atoms, 12 bands, 188 irreducible k-points): 10 s on 4 vCPUs (AMD EPYC).", "BoltzTraP2, band interpolation and search for valleys (10 atoms, 12 bands, 188 irreducible k-points): 5 s on 4 vCPUs (AMD EPYC).", "Together these used 18 vCPU-minutes."]}}